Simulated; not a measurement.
{"material": "NbPt₂ on AlGaN₂(10-10)", "family": "contacts to nitride semiconductors", "design": {"semiconductor": "AlGaN2", "face": "(10-10)", "contact": "NbPt2"}, "name": "NbPt₂ on AlGaN₂(10-10)", "semiconductor": "AlGaN2", "semiconductor_face": "(10-10)", "contact": "NbPt2", "contact_structure": "relaxed from COD 1523673", "contact_space_group": "Immm", "spin": "none, so any magnetic order is left out", "terminating_element": null, "segregated_element": null, "method": "Periodic cells of alternating semiconductor and contact, each with two interfaces and its own orientation of the contact, which takes the strain. The learned potential PET-MAD chose each cell's endings and arrangement. Our DFT code then relaxed all but the semiconductor's middle in r²SCAN (PAW, 480 eV). A barrier joins r²SCAN's Fermi level to the bulk's HSE06 band edges through the electrostatic potential in that middle, with spin–orbit coupling in the valence edge. It is the named face's, and the interface energy is the mean of that face's and the opposite one's. The interface energy is against the bulk semiconductor and the strained contact, whose strain energy is the learned potential's, at the chemical potentials given, which are in the middle of any range that is left free, and against the pure element for any added atoms. That with no reservoir has each cell at the potentials that favour it least, of those that the two crystals allow with the difference between the two mixed elements held as given. A relaxation has settled once its forces are under 0.12 eV/Å and the next step promises under 0.03 eV, or once they are under 0.35 eV/Å and two steps have gained under 0.03 eV.", "check_against_measurements": {"summary": "This method failed its comparison with measurements on such contacts. Against published electron barriers of 13 contacts on GaN and AlN, it was 1.16 eV off (root mean square), though studies of n-type and p-type layers differ by more than that among themselves. Within one study, the difference between two contacts was 1.00 eV off, which is worse than the 0.42 eV of predicting none. AlGaN₂, BN, most compounds and interface energies are unchecked. That comparison came before the search was made to favour stoichiometric faces, and a rerun of most of its cases was still worse than predicting none. The calculated gaps of GaN and AlN are 3.15 and 5.61 eV, against a measured 3.43 (Liu et al., MRS Proceedings) and 6.02 (Physical Review B 82, 075208, 2010). So these values are this method's, and aren't known to be a real contact's.", "properties": {}}, "notes": ["with one cell, the barrier is that of the arrangement found, and another search could give a different one", "this face is nonpolar, but the ordered crystal's two sides differ, so the barrier is one side's, and is rough, as the potential's slope in the semiconductor's middle is followed in a straight line to the face", "every interface is clean and at 0 K; the search lets the outer 3 to 4 Å of each crystal mix, which for a reactive metal can take up most or all of the contact, as that may be only 11 Å thick", "the search is short and can miss the lowest arrangement, and the barriers have no image lowering or band bending", "the k-mesh is shifted to leave out the zone's centre, so states at a band's very edge aren't sampled; a negative barrier means that the Fermi level lies in the band, and its size is rough", "VASP supplied the band edges' small steps from the k-mesh to the true extrema, and the spin–orbit shift", "the two mixed elements' chemical potentials differ as the energies of formation of AlN and GaN do, or as nearly as the contact allows", "in choosing the cells, any more or less N than a stoichiometric face has was priced at whichever end of the semiconductor's range of chemical potentials favours it least", "AlGaN₂ is an ordered crystal, which stands for the alloy with equal parts"], "electron_barrier_eV": 2.04, "hole_barrier_eV": 2.14, "hse06_band_gap_eV": 4.18, "interface_energy_J_per_m2": 2.01, "interface_energy_with_no_reservoir_J_per_m2": 2.51, "values_are": "means over the cells", "cells_without_a_result": 0, "barrier_standard_error_eV": 0.27, "barrier_standard_error_is": "from the 0.27 eV by which such a contact's cells usually scatter", "chemical_potentials_against_the_elements_eV": {"Al": -2.6, "Ga": -0.65, "N": -0.65, "Nb": -1.16, "Pt": -0.58}, "cells": [{"contact_face": "(011)", "contact_strains_percent": [-0.2, -2.6], "area_angstrom2": 64.1, "formula": "Al36Ga40N76Nb23Pt39", "electron_barrier_eV": 2.04, "hole_barrier_eV": 2.14, "interface_energy_J_per_m2": 2.01, "rough_electron_barrier_at_the_opposite_face_eV": 1.61, "k_mesh": [4, 4, 1], "largest_force_eV_per_angstrom": 0.07, "relaxation_settled": true, "thickest_mixed_layer_angstrom": 0.0, "contact_atoms": 62, "contact_atoms_over_3.6_angstrom_from_the_semiconductors": 44, "structure_from_the_learned_potential": {"lattice_angstrom": [[-6.291, 0.0, 0.0], [-3.145, -10.195, 0.0], [-0.455, 1.049, 41.983]], "species": ["Pt", "Pt", "Pt", "Pt", "Pt", "Pt", "Pt", "Pt", "Pt", "Nb", "Nb", "Nb", "Nb", "Ga", "Ga", "N", "N", "Ga", "N", "Ga", "N", "N", "Al", "N", "Al", "Al", "N", "N", "Al", "N", "N", "N", "Ga", "Ga", "N", "Ga", "Ga", "Al", "Al", "N", "Al", "N", "Al", "N", "N", "N", "N", "N", "N", "Ga", "Ga", "Ga", "Ga", "Al", "N", "Al", "N", "Al", "N", "Al", "N", "Ga", "N", "Ga", "N", "Ga", "N", "Ga", "N", "Al", "N", "Al", "N", "Al", "N", "Al", "N", "Ga", "N", "Ga", "N", "Ga", "N", "Ga", "N", "Al", "N", "Al", "N", "Al", "N", "Al", "N", "Ga", "N", "Ga", "N", "Ga", "N", "Ga", "N", "Al", "N", "Al", "N", "Al", "N", "Al", "N", "Ga", "N", "Ga", "N", "Ga", "N", "Ga", "N", "Al", "N", "Al", "N", "Al", "N", "Al", "N", "Ga", "N", "Ga", "N", "Ga", "N", "Ga", "N", "Al", "Al", "Al", "Al", "N", "N", "N", "N", "Ga", "N", "N", "N", "N", "Ga", "Ga", "Ga", "N", "Al", "Al", "Al", "Al", "N", "N", "N", "N", "Ga", "N", "N", "Ga", "N", "Ga", "Ga", "Nb", "Nb", "Nb", "Nb", "Pt", "Pt", "Pt", "Pt", "Pt", "Pt", "Pt", "Pt", "Pt", "Pt", "Nb", "Nb", "Nb", "Nb", "Nb", "Pt", "Pt", "Pt", "Pt", "Pt", "Pt", "Pt", "Pt", "Pt", "Pt", "Nb", "Nb", "Nb", "Nb", "Nb", "Pt", "Pt", "Pt", "Pt", "Pt", "Pt", "Pt", "Pt", "Pt", "Pt", "Nb", "Nb", "Nb", "Nb", "Nb"], "cartesian_positions_angstrom": [[-1.966, -3.369, -16.807], [-3.696, -1.164, -16.707], [-6.29, -5.282, -16.668], [-4.346, -7.202, -16.578], [-9.021, -9.47, -16.527], [-6.481, -8.778, -15.849], [-5.44, -2.852, -15.561], [-8.242, -6.839, -15.169], [-1.612, -1.763, -14.819], [-4.645, -5.417, -14.517], [-4.588, -9.582, -14.29], [-1.495, -4.523, -14.339], [-4.656, -0.241, -14.272], [-6.292, -7.432, -13.33], [-3.39, -2.47, -13.247], [-3.201, -4.469, -13.211], [-6.224, -4.578, -13.137], [-6.154, -2.461, -13.141], [-6.273, -9.537, -13.127], [-3.201, -7.496, -13.179], [-3.022, -9.575, -13.073], [-6.318, -7.0, -11.401], [-3.155, -5.073, -11.357], [-3.156, -1.898, -11.367], [-6.286, -5.119, -11.317], [-3.132, 0.001, -11.318], [-6.286, -1.892, -11.323], [-3.143, -6.968, -11.349], [-6.264, -0.002, -11.27], [-1.578, -4.519, -10.463], [-4.718, -4.521, -10.443], [-4.706, -9.615, -10.436], [-4.738, -7.653, -10.463], [-1.588, -2.562, -10.449], [-7.843, -9.619, -10.413], [-4.707, -2.562, -10.41], [-7.859, -7.659, -10.446], [-7.868, -5.095, -8.622], [-4.717, -5.099, -8.614], [-4.725, -6.991, -8.652], [-1.571, 0.003, -8.603], [-1.576, -1.891, -8.64], [-4.71, 0.003, -8.591], [-7.865, -6.987, -8.642], [-4.717, -1.889, -8.618], [-3.146, -4.521, -7.723], [-6.294, -4.52, -7.727], [-3.145, -9.616, -7.715], [-6.285, -9.614, -7.711], [-3.149, -7.65, -7.722], [-6.296, -2.556, -7.713], [-3.142, -2.556, -7.708], [-6.292, -7.649, -7.716], [-3.144, -5.091, -5.896], [-3.147, -6.985, -5.914], [-6.291, -5.089, -5.897], [-6.291, -6.983, -5.911], [-3.145, -10.187, -5.892], [-6.292, -1.887, -5.908], [-6.289, -10.186, -5.89], [-3.145, -1.886, -5.906], [-4.718, -7.645, -4.994], [-4.718, -9.611, -4.994], [-7.864, -7.645, -4.994], [-7.864, -9.611, -4.994], [-1.573, -2.548, -4.994], [-1.573, -4.514, -4.994], [-4.718, -2.548, -4.994], [-4.718, -4.514, -4.994], [-1.573, -5.086, -3.178], [-7.864, -6.978, -3.178], [-4.718, -5.086, -3.178], [-4.718, -6.978, -3.178], [-7.864, -10.184, -3.178], [-4.718, -1.881, -3.178], [-4.718, -10.184, -3.178], [-1.573, -1.881, -3.178], [-3.145, -7.645, -2.27], [-3.145, -9.611, -2.27], [-6.291, -7.645, -2.27], [-6.291, -9.611, -2.27], [-6.291, -2.548, -2.27], [-6.291, -4.514, -2.27], [-3.145, -2.548, -2.27], [-3.145, -4.514, -2.27], [-6.291, -5.086, -0.454], [-6.291, -6.978, -0.454], [-3.145, -5.086, -0.454], [-3.145, -6.978, -0.454], [-6.291, -10.184, -0.454], [-3.145, -1.881, -0.454], [-3.145, -10.184, -0.454], [-6.291, -1.881, -0.454], [-7.864, -7.645, 0.454], [-7.864, -9.611, 0.454], [-4.718, -7.645, 0.454], [-4.718, -9.611, 0.454], [-4.718, -2.548, 0.454], [-4.718, -4.514, 0.454], [-1.573, -2.548, 0.454], [-1.573, -4.514, 0.454], [-4.718, -5.086, 2.27], [-4.718, -6.978, 2.27], [-1.573, -5.086, 2.27], [-7.864, -6.978, 2.27], [-4.718, -10.184, 2.27], [-1.573, -1.881, 2.27], [-7.864, -10.184, 2.27], [-4.718, -1.881, 2.27], [-6.291, -7.645, 3.178], [-6.291, -9.611, 3.178], [-3.145, -7.645, 3.178], [-3.145, -9.611, 3.178], [-3.145, -2.548, 3.178], [-3.145, -4.514, 3.178], [-6.291, -2.548, 3.178], [-6.291, -4.514, 3.178], [-3.145, -5.086, 4.994], [-3.145, -6.978, 4.994], [-6.291, -5.086, 4.994], [-6.291, -6.978, 4.994], [-3.145, -10.184, 4.994], [-6.291, -1.881, 4.994], [-6.291, -10.184, 4.994], [-3.145, -1.881, 4.994], [-4.716, -7.641, 5.893], [-4.72, -9.603, 5.904], [-7.861, -7.639, 5.906], [-7.865, -9.604, 5.906], [-1.578, -2.549, 5.883], [-1.571, -4.513, 5.908], [-4.714, -2.542, 5.895], [-4.72, -4.507, 5.905], [-1.577, 0.014, 7.703], [-4.72, -5.082, 7.707], [-4.725, 0.016, 7.706], [-7.856, -5.091, 7.713], [-1.59, -1.878, 7.697], [-4.705, -6.974, 7.72], [-4.713, -1.88, 7.728], [-7.848, -6.984, 7.749], [-6.311, -2.572, 8.559], [-3.146, -4.499, 8.607], [-3.151, -9.597, 8.626], [-6.3, -9.613, 8.629], [-6.289, -4.528, 8.644], [-3.146, -7.639, 8.632], [-6.256, -7.642, 8.639], [-3.134, -2.539, 8.636], [-6.379, -1.879, 10.331], [-3.143, -5.052, 10.39], [-0.041, -0.002, 10.412], [-3.157, -0.007, 10.415], [-6.288, -5.078, 10.478], [-6.2, -6.971, 10.479], [-3.145, -6.945, 10.476], [-3.107, -1.888, 10.506], [-4.76, -9.594, 11.281], [-4.801, -2.343, 11.284], [-4.697, -4.402, 11.327], [-7.877, -9.592, 11.324], [-7.8, -7.622, 11.322], [-1.6, -4.603, 11.368], [-1.522, -2.606, 11.534], [-4.67, -7.548, 11.549], [-2.106, -5.85, 13.201], [-4.692, -9.942, 13.248], [-4.345, -4.083, 13.299], [-8.146, -9.428, 13.38], [-6.078, -1.781, 13.385], [-4.133, -7.537, 14.03], [-3.567, -1.481, 14.238], [-1.758, -3.503, 14.315], [-6.134, -5.648, 14.377], [-6.126, -9.253, 15.428], [-8.036, -7.414, 15.472], [-3.547, -5.272, 15.582], [-5.466, -3.19, 15.627], [-1.078, -1.067, 15.621], [-2.961, -2.798, 16.762], [-5.496, -6.915, 16.769], [-4.838, -0.745, 16.721], [-7.374, -4.864, 16.765], [-3.604, -8.897, 16.743], [-4.867, -4.476, 17.992], [-7.395, -8.549, 17.984], [-6.762, -2.433, 18.007], [-2.975, -6.522, 18.0], [-2.362, -0.374, 17.971], [-6.736, -6.118, 19.182], [-6.102, -0.001, 19.173], [-2.337, -4.072, 19.169], [-4.841, -8.166, 19.179], [-4.22, -2.026, 19.165], [-1.722, -1.664, 20.393], [-4.237, -5.76, 20.399], [-6.756, -9.825, 20.411], [-6.118, -3.708, 20.406], [-8.634, -7.798, 20.416], [-3.63, -3.333, 21.612], [-6.136, -7.415, 21.613], [-5.516, -1.296, 21.638], [-1.762, -5.361, 21.593], [-4.243, -9.457, 21.621], [-5.476, -4.991, 22.836], [-8.014, -9.063, 22.863], [-1.086, -2.962, 22.816], [-3.602, -7.042, 22.863], [-2.957, -0.894, 22.816], [-0.469, -0.554, 24.055], [-3.019, -4.651, 24.061], [-5.473, -8.689, 24.002], [-4.862, -2.564, 24.039], [-7.407, -6.564, 23.919]]}, "structure_relaxed_in_r2scan": {"lattice_angstrom": [[-6.291, 0.0, 0.0], [-3.145, -10.195, 0.0], [-0.345, 1.146, 41.959]], "species": ["Pt", "Pt", "Pt", "Pt", "Pt", "Pt", "Pt", "Pt", "Pt", "Nb", "Nb", "Nb", "Nb", "Ga", "Ga", "N", "N", "Ga", "N", "Ga", "N", "N", "Al", "N", "Al", "Al", "N", "N", "Al", "N", "N", "N", "Ga", "Ga", "N", "Ga", "Ga", "Al", "Al", "N", "Al", "N", "Al", "N", "N", "N", "N", "N", "N", "Ga", "Ga", "Ga", "Ga", "Al", "N", "Al", "N", "Al", "N", "Al", "N", "Ga", "N", "Ga", "N", "Ga", "N", "Ga", "N", "Al", "N", "Al", "N", "Al", "N", "Al", "N", "Ga", "N", "Ga", "N", "Ga", "N", "Ga", "N", "Al", "N", "Al", "N", "Al", "N", "Al", "N", "Ga", "N", "Ga", "N", "Ga", "N", "Ga", "N", "Al", "N", "Al", "N", "Al", "N", "Al", "N", "Ga", "N", "Ga", "N", "Ga", "N", "Ga", "N", "Al", "N", "Al", "N", "Al", "N", "Al", "N", "Ga", "N", "Ga", "N", "Ga", "N", "Ga", "N", "Al", "Al", "Al", "Al", "N", "N", "N", "N", "Ga", "N", "N", "N", "N", "Ga", "Ga", "Ga", "N", "Al", "Al", "Al", "Al", "N", "N", "N", "N", "Ga", "N", "N", "Ga", "N", "Ga", "Ga", "Nb", "Nb", "Nb", "Nb", "Pt", "Pt", "Pt", "Pt", "Pt", "Pt", "Pt", "Pt", "Pt", "Pt", "Nb", "Nb", "Nb", "Nb", "Nb", "Pt", "Pt", "Pt", "Pt", "Pt", "Pt", "Pt", "Pt", "Pt", "Pt", "Nb", "Nb", "Nb", "Nb", "Nb", "Pt", "Pt", "Pt", "Pt", "Pt", "Pt", "Pt", "Pt", "Pt", "Pt", "Nb", "Nb", "Nb", "Nb", "Nb"], "cartesian_positions_angstrom": [[-2.054, -3.437, -16.781], [-3.728, -1.254, -16.67], [-6.35, -5.306, -16.649], [-4.451, -7.277, -16.465], [-9.163, -9.588, -16.526], [-6.615, -8.886, -15.828], [-5.389, -2.958, -15.475], [-8.272, -6.797, -15.213], [-1.514, -1.674, -14.895], [-4.613, -5.432, -14.539], [-4.657, -9.461, -14.273], [-1.485, -4.467, -14.336], [-4.726, -0.314, -14.269], [-6.353, -7.396, -13.352], [-3.323, -2.438, -13.288], [-3.178, -4.454, -13.204], [-6.238, -4.572, -13.112], [-6.155, -2.47, -13.146], [-6.292, -9.558, -13.107], [-3.048, -7.504, -13.164], [-3.029, -9.534, -13.071], [-6.313, -6.986, -11.383], [-3.149, -5.052, -11.368], [-3.142, -1.884, -11.363], [-6.287, -5.111, -11.314], [-3.132, 0.01, -11.322], [-6.28, -1.877, -11.326], [-3.133, -6.944, -11.337], [-6.269, 0.015, -11.293], [-1.575, -4.503, -10.444], [-4.713, -4.505, -10.435], [-4.704, -9.602, -10.425], [-4.731, -7.64, -10.483], [-1.581, -2.549, -10.458], [-7.847, -9.605, -10.406], [-4.696, -2.546, -10.43], [-7.853, -7.647, -10.445], [-7.866, -5.086, -8.627], [-4.713, -5.09, -8.624], [-4.72, -6.985, -8.648], [-1.568, 0.013, -8.613], [-1.57, -1.883, -8.632], [-4.71, 0.011, -8.603], [-7.862, -6.979, -8.627], [-4.713, -1.883, -8.616], [-3.144, -4.512, -7.715], [-6.29, -4.513, -7.72], [-3.142, -9.607, -7.709], [-6.283, -9.606, -7.706], [-3.148, -7.645, -7.727], [-6.29, -2.55, -7.72], [-3.139, -2.549, -7.715], [-6.287, -7.644, -7.722], [-3.145, -5.089, -5.901], [-3.147, -6.984, -5.907], [-6.291, -5.088, -5.903], [-6.29, -6.982, -5.905], [-3.145, -10.186, -5.898], [-6.291, -1.886, -5.904], [-6.289, -10.185, -5.896], [-3.144, -1.885, -5.901], [-4.718, -7.645, -4.994], [-4.718, -9.611, -4.994], [-7.864, -7.645, -4.994], [-7.864, -9.611, -4.994], [-1.573, -2.548, -4.994], [-1.573, -4.514, -4.994], [-4.718, -2.548, -4.994], [-4.718, -4.514, -4.994], [-1.573, -5.086, -3.178], [-7.864, -6.978, -3.178], [-4.718, -5.086, -3.178], [-4.718, -6.978, -3.178], [-7.864, -10.184, -3.178], [-4.718, -1.881, -3.178], [-4.718, -10.184, -3.178], [-1.573, -1.881, -3.178], [-3.145, -7.645, -2.27], [-3.145, -9.611, -2.27], [-6.291, -7.645, -2.27], [-6.291, -9.611, -2.27], [-6.291, -2.548, -2.27], [-6.291, -4.514, -2.27], [-3.145, -2.548, -2.27], [-3.145, -4.514, -2.27], [-6.291, -5.086, -0.454], [-6.291, -6.978, -0.454], [-3.145, -5.086, -0.454], [-3.145, -6.978, -0.454], [-6.291, -10.184, -0.454], [-3.145, -1.881, -0.454], [-3.145, -10.184, -0.454], [-6.291, -1.881, -0.454], [-7.864, -7.645, 0.454], [-7.864, -9.611, 0.454], [-4.718, -7.645, 0.454], [-4.718, -9.611, 0.454], [-4.718, -2.548, 0.454], [-4.718, -4.514, 0.454], [-1.573, -2.548, 0.454], [-1.573, -4.514, 0.454], [-4.718, -5.086, 2.27], [-4.718, -6.978, 2.27], [-1.573, -5.086, 2.27], [-7.864, -6.978, 2.27], [-4.718, -10.184, 2.27], [-1.573, -1.881, 2.27], [-7.864, -10.184, 2.27], [-4.718, -1.881, 2.27], [-6.291, -7.645, 3.178], [-6.291, -9.611, 3.178], [-3.145, -7.645, 3.178], [-3.145, -9.611, 3.178], [-3.145, -2.548, 3.178], [-3.145, -4.514, 3.178], [-6.291, -2.548, 3.178], [-6.291, -4.514, 3.178], [-3.145, -5.086, 4.994], [-3.145, -6.978, 4.994], [-6.291, -5.086, 4.994], [-6.291, -6.978, 4.994], [-3.145, -10.184, 4.994], [-6.291, -1.881, 4.994], [-6.291, -10.184, 4.994], [-3.145, -1.881, 4.994], [-4.717, -7.643, 5.903], [-4.72, -9.603, 5.896], [-7.862, -7.641, 5.916], [-7.864, -9.604, 5.897], [-1.579, -2.551, 5.893], [-1.572, -4.514, 5.9], [-4.712, -2.545, 5.905], [-4.72, -4.507, 5.898], [-1.578, 0.015, 7.712], [-4.723, -5.081, 7.718], [-4.724, 0.018, 7.714], [-7.859, -5.09, 7.722], [-1.59, -1.877, 7.689], [-4.708, -6.974, 7.711], [-4.707, -1.879, 7.718], [-7.849, -6.984, 7.74], [-6.307, -2.567, 8.565], [-3.146, -4.493, 8.604], [-3.151, -9.59, 8.612], [-6.299, -9.604, 8.622], [-6.295, -4.522, 8.633], [-3.148, -7.636, 8.643], [-6.258, -7.636, 8.655], [-3.132, -2.533, 8.654], [-6.368, -1.867, 10.312], [-3.151, -5.05, 10.407], [-0.04, 0.006, 10.413], [-3.164, 0.011, 10.43], [-6.299, -5.074, 10.491], [-6.198, -6.966, 10.473], [-3.149, -6.945, 10.452], [-3.1, -1.872, 10.499], [-4.756, -9.589, 11.278], [-4.796, -2.328, 11.295], [-4.709, -4.388, 11.298], [-7.889, -9.572, 11.322], [-7.8, -7.6, 11.352], [-1.61, -4.589, 11.377], [-1.497, -2.584, 11.537], [-4.659, -7.552, 11.546], [-2.105, -5.857, 13.244], [-4.699, -9.945, 13.256], [-4.402, -4.092, 13.282], [-8.159, -9.444, 13.389], [-6.051, -1.777, 13.392], [-4.157, -7.546, 14.036], [-3.578, -1.52, 14.228], [-1.746, -3.511, 14.322], [-6.125, -5.676, 14.372], [-6.166, -9.263, 15.411], [-8.056, -7.419, 15.462], [-3.564, -5.264, 15.572], [-5.452, -3.222, 15.616], [-1.074, -1.044, 15.598], [-2.952, -2.789, 16.763], [-5.508, -6.927, 16.784], [-4.85, -0.756, 16.754], [-7.381, -4.87, 16.754], [-3.607, -8.91, 16.751], [-4.869, -4.497, 17.984], [-7.398, -8.557, 17.979], [-6.761, -2.446, 17.991], [-2.973, -6.533, 17.99], [-2.364, -0.377, 17.956], [-6.741, -6.131, 19.183], [-6.111, -0.012, 19.184], [-2.35, -4.074, 19.169], [-4.852, -8.179, 19.186], [-4.223, -2.04, 19.166], [-1.715, -1.672, 20.377], [-4.241, -5.754, 20.4], [-6.746, -9.821, 20.41], [-6.113, -3.712, 20.415], [-8.644, -7.806, 20.418], [-3.616, -3.328, 21.607], [-6.126, -7.414, 21.621], [-5.505, -1.292, 21.636], [-1.752, -5.378, 21.587], [-4.228, -9.456, 21.637], [-5.465, -4.994, 22.846], [-8.005, -9.058, 22.884], [-1.087, -2.959, 22.807], [-3.593, -7.04, 22.893], [-2.953, -0.888, 22.798], [-0.483, -0.562, 24.08], [-2.999, -4.658, 24.069], [-5.488, -8.671, 24.004], [-4.848, -2.542, 24.02], [-7.386, -6.512, 23.943]]}}], "notes_on_the_results": {"notes": ["the search could add or remove atoms at the chemical potentials given, as if from a reservoir, and the interface energy includes what that gained; had the two crystals been their only source, with pure elements left over or the alloy's proportions shifted, the same cells would give 2.51 J/m², or less if those elements reacted in turn"]}, "run_times": ["structure search with the learned potential PET-MAD, 3 runs (152 to 214 atoms): 687 to 700 s each on 16 vCPUs (AMD EPYC, Intel Xeon).", "r²SCAN relaxation in our DFT code (214 atoms): 452 s on 16 vCPUs (Intel Xeon).", "r²SCAN single point in our DFT code (214 atoms): 4,047 s on 16 vCPUs (Intel Xeon)."]}